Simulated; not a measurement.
{"formula": "Ag2Mo2O7", "space_group": "P-1", "property": "relaxed structure and ground state", "method": {"name": "revPBE+D3", "program": "dft", "in_general": "The crystal is relaxed with density functional theory in a plane-wave PAW code, using revPBE+D3, with spin. That is revPBE, a GGA functional, with the D3(BJ) correction for dispersion forces. DFT starts from a learned potential's guess (PET-MAD or PET-OMat) where that lies near the starting structure, and from the starting structure too where the guess goes far. A few collinear magnetic orders are tried wherever a moment survives, and the relaxation keeps the starting symmetry unless such an order lowers it. All this is at 0 K, for perfectly ordered crystals, without zero-point energy, spin–orbit coupling or a Hubbard U."}, "structure": {"cell": {"a": 6.097, "b": 7.653, "c": 7.67, "alpha": 111.45, "beta": 91.78, "gamma": 113.89}, "sites": [["Ag", "2i", 0.1835, 0.1858, 0.1994], ["Ag", "2i", 0.2322, 0.7269, 0.5417], ["Mo", "2i", 0.2425, 0.7265, 0.0411], ["Mo", "2i", 0.3313, 0.3266, 0.7462], ["O", "2i", 0.0749, 0.3798, 0.8926], ["O", "2i", 0.1414, 0.7461, 0.8337], ["O", "2i", 0.1639, 0.058, 0.6687], ["O", "2i", 0.2589, 0.3876, 0.5602], ["O", "2i", 0.3533, 0.641, 0.2661], ["O", "2i", 0.3746, 0.9863, 0.2139], ["O", "2i", 0.4927, 0.3354, 0.0366]], "relaxed_in": "revPBE+D3", "starting_structure": "a measured one from the Crystallography Open Database", "before_relaxation": {"space_group": "P-1", "cell": {"a": 6.095, "b": 7.501, "c": 7.681, "alpha": 110.4, "beta": 93.3, "gamma": 113.5}, "sites": [["Ag", "2i", 0.2155, 0.2216, 0.2331], ["Ag", "2i", 0.2273, 0.7375, 0.5378], ["Mo", "2i", 0.2421, 0.7284, 0.0444], ["Mo", "2i", 0.3292, 0.3298, 0.7517], ["O", "2i", 0.0767, 0.3845, 0.8954], ["O", "2i", 0.1474, 0.7607, 0.8422], ["O", "2i", 0.1593, 0.0566, 0.6684], ["O", "2i", 0.2477, 0.4015, 0.5714], ["O", "2i", 0.3591, 0.6328, 0.2653], ["O", "2i", 0.3736, 0.9849, 0.2223], ["O", "2i", 0.4912, 0.3297, 0.03]]}}, "values": {"volume_Å3_per_atom": 13.53, "density_g_per_cm3": 5.8, "formation_energy_eV_per_atom": -1.302, "band_gap_eV": 1.77, "least_direct_gap_eV": 1.81, "magnetic_order": "none"}, "measured": ["Measured at an unlisted temperature: a = 6.095 Å, b = 7.501 Å, c = 7.681 Å, α = 110.40°, β = 93.30° and γ = 113.50° (Journal of the Chemical Society. Dalton Transactions, Inorganic Chemistry, page 1316, 1976; COD 4027813). The relaxed volume is 1.3% larger. In the measured cell, the relaxed fractional coordinates put every atom within 0.29 Å of its measured place."], "notes_on_the_results": {"notes": ["Relaxed Ag₂Mo₂O₇: space group P-1, 22 atoms in the primitive cell, 13.53 Å³ per atom, 5.80 g/cm³", "Neighbours: Ag1 has 5 O at 2.27 to 2.70 Å [distorted AgO₅ square pyramid; 1 more O at 3.04 Å]. Ag2 has 6 O at 2.22 to 2.75 Å. Mo1 has 6 O (4 at 1.75 to 1.94 and 2 at 2.21 to 2.23 Å) [MoO₆ octahedron, uneven bonds, angles 73 to 107°]. Mo2 has 6 O at 1.73 to 2.37 Å [MoO₆ octahedron, uneven bonds, angles 72 to 107°]. O1 has 3 Mo (1 at 1.94, 1 at 2.04 and 1 at 2.21 Å). O2 and O6 have 1 Mo at 1.75 to 1.77 Å and 2 Ag at 2.27 to 2.55 Å. O3 has 1 Mo at 1.73 Å and 2 Ag at 2.57 and 2.70 Å. O4 has 1 Mo at 1.75 Å and 3 Ag (1 at 2.54, 1 at 2.72 and 1 at 2.75 Å). O5 has 2 Mo at 1.85 and 2.23 Å and 1 Ag at 2.22 Å. O7 has 3 Mo (1 at 1.91, 1 at 2.26 and 1 at 2.37 Å) and 1 Ag at 2.42 Å. The shortest Ag–Ag distance is 3.24 Å, Mo–Mo 3.26 Å and Ag–Mo 3.45 Å.", "DFT ends in this structure both from the starting structure and from a learned potential's guess.", "Formation energy: −1.302 eV per atom, from fcc Ag (space group Fm-3m), bcc Mo (space group Im-3m) and O₂ molecules.", "Magnetism: no moments survive from a start with parallel spins.", "Band gap (revPBE+D3): 1.77 eV, indirect, from the zone-boundary point k = (0.5, 0, −0.5) to a point near k = (−0.44, 0.35, 0.45). The least direct gap is 1.81 eV, at a point near k = (−0.47, 0.28, 0.42). Here k is in the reciprocal axes of the conventional cell."]}, "run_times": {"this_calculation": ["The learned potential PET-MAD, first guess at the structure, which DFT may not use (22 atoms): 15 s on 4 vCPUs (AMD EPYC).", "revPBE+D3 single point, 2 runs (22 atoms, 36 k-points, spin-polarised): 25 to 26 s each on 4 vCPUs (AMD EPYC).", "revPBE+D3 single point (22 atoms, 150 k-points): 15 s on 16 vCPUs (Intel Xeon).", "revPBE+D3 relaxation, 2 runs (22 atoms): 7 s (24 k-points, 8 steps) and 9 s (36 k-points, 9 steps) on 16 vCPUs (Intel Xeon).", "revPBE+D3 single point with band energies, 3 runs (22 atoms, 36 k-points): from 7 s (bands at 45 k-points) to 11 s (bands at 156 k-points) on 16 vCPUs (AMD EPYC), summing to 26 s.", "revPBE+D3 single point with band energies (22 atoms, 36 k-points, bands at 15 k-points): 11 s on 4 vCPUs (AMD EPYC).", "s-dftd3, D3 dispersion energies at several volumes (22 atoms): 1 s on 4 vCPUs (AMD EPYC).", "Together these used 20 vCPU-minutes."]}}